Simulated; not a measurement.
{"formula": "Cs", "space_group": "Fm-3m", "property": "relaxed structure and ground state", "method": {"name": "rev-vdW-DF2", "program": "VASP 6.6.1", "in_general": "The crystal is relaxed with density functional theory in VASP, a plane-wave PAW code, using rev-vdW-DF2, a nonlocal van der Waals functional, with spin. DFT starts from a learned potential's guess (PET-MAD or PET-OMat) where that lies near the starting structure, and from the starting structure too where the guess goes far. A few collinear magnetic orders are tried wherever a moment survives, and the relaxation keeps the starting symmetry unless such an order lowers it. All this is at 0 K, for perfectly ordered crystals, without zero-point energy, spin–orbit coupling or a Hubbard U. VASP gives the energies, forces and stresses, and our own optimiser moves the atoms and the cell, with the stress corrected for the finite cutoff."}, "values": {"volume_Å3_per_atom": 107.54, "density_g_per_cm3": 2.05, "formation_energy_eV_per_atom": 0.002, "band_gap_eV": 0.0, "magnetic_order": "none"}, "structure": {"cell": {"a": 7.549}, "sites": [["Cs", "4a", 0, 0, 0]], "relaxed_in": "rev-vdW-DF2", "starting_structure": "a calculated one from the Materials Project", "before_relaxation": {"space_group": "Fm-3m", "cell": {"a": 7.897}, "sites": [["Cs", "4a", 0, 0, 0]]}}, "notes_on_the_results": {"notes": ["Relaxed Cs: space group Fm-3m, 1 atom in the primitive cell, 107.54 Å³ per atom, 2.05 g/cm³", "Neighbours: Cs has 12 Cs at 5.34 Å [cuboctahedron].", "Formation energy: 0.002 eV per atom, from bcc Cs (space group Im-3m).", "Magnetism: no moments survive from a start with parallel spins.", "Band gap (rev-vdW-DF2): none, so it is a metal. The density of states at the Fermi level, averaged over about 0.1 eV, is 1.30 per eV per atom."]}, "run_times": {"this_calculation": ["VASP, rev-vdW-DF2 single point (1 atom, 4×4×4 k-mesh, spin-polarised, light settings): 26 s on 16 vCPUs (AMD EPYC).", "The learned potential PET-OMat, finite-difference Hessian to precondition DFT's relaxation, 2 runs (1 atom): 9 to 10 s each on 4 vCPUs (AMD EPYC).", "VASP, rev-vdW-DF2 relaxation, 2 runs (1 atom): 51 s (432 k-points, 4 steps) and 52 s (1,024 k-points, 3 steps) on 16 vCPUs (AMD EPYC).", "VASP, rev-vdW-DF2 single point with band energies (1 atom, 432 k-points, bands at 45 k-points): 26 s on 16 vCPUs (AMD EPYC).", "Together these used 43 vCPU-minutes."]}}